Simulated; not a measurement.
{"formula": "NaCaMnBr6", "space_group": "P312", "property": "electric field gradients and quadrupole couplings", "method": {"name": "r²SCAN+U+rVV10 (U = 1.7 eV on Mn)", "program": "dft", "known_error": "In our tests on 74 crystals, none a known magnet or with a U, 83 quadrupole couplings lay typically 10% from the measured ones, but small ones can be far off, and in four salts with nearly degenerate d orbitals Fe's Mössbauer splittings were mostly 1.6 to 3 times too large."}, "notes": ["The gradients are for atoms at rest. Vzz is the tensor's principal value of largest size. A coupling is the size of eQVzz/h, for the isotope's tabulated quadrupole moment Q (Stone, IAEA, INDC(NDS)-0833, 2021).", "The gradients are those of the magnetic state, whose order, uneven filling of the orbitals or slight distortion can give a site a gradient or an asymmetry that the structure's symmetry forbids. Where it makes a site's atoms differ, the largest is given. An NQR line leaves out the hyperfine field of that order, which would split it.", "The remaining notes are on the crystal's structure and ground state.", "r²SCAN+U+rVV10 can choose the wrong magnetic order, or give one to a crystal that really has none."], "caution": "Some of these results are doubtful; see the notes after them.", "values": {"sites": {"Na": {"Vzz_1e21_V_per_m2": -0.06, "asymmetry": 0.0, "isotope": "23Na", "quadrupole_coupling_size_MHz": 0.141, "highest_NQR_line_MHz": 0.07}, "Ca": {"Vzz_1e21_V_per_m2": 0.82, "asymmetry": 0.0, "isotope": "43Ca", "quadrupole_coupling_size_MHz": 0.805, "highest_NQR_line_MHz": 0.172}, "Mn": {"Vzz_1e21_V_per_m2": -0.45, "asymmetry": 0.0, "isotope": "55Mn", "quadrupole_coupling_size_MHz": 3.63, "highest_NQR_line_MHz": 1.09}, "Br": {"Vzz_1e21_V_per_m2": 27.3, "asymmetry": 0.46, "Vzz_axis": "towards a neighbouring Mn", "isotope": "79Br", "quadrupole_coupling_size_MHz": 204, "highest_NQR_line_MHz": 105}}}, "structure": {"cell": {"a": 6.96, "c": 6.319}, "sites": [["Na", "1a", 0, 0, 0], ["Ca", "1d", "1/3", "2/3", 0.5], ["Mn", "1f", "2/3", "1/3", 0.5], ["Br", "6l", 0.3675, 0.0286, 0.7417]], "relaxed_in": "r²SCAN+U+rVV10 (U = 1.7 eV on Mn)", "starting_structure": "a calculated one from the Alexandria database"}, "ground_state": {"method": "r²SCAN+U+rVV10", "program": "dft", "energy_above_hull_meV_per_atom": 80, "magnetic_order": "ferromagnetic"}, "notes_on_the_results": {"notes": ["By Löwdin's projections, Br's p orbital along the axis of Vzz holds 1.70 electrons, and the two across it 1.90 each on average. These counts move charge from anions to cations, so they compare only between sites with like neighbours, and to about 0.03 electron. In our tests an imbalance of under 0.2 electron followed the gradient poorly.", "At Na, Ca and Mn, a coarser mesh of k-points may change the gradient by up to a quarter, or by 0.04 × 10²¹ V/m² where it is small.", "The remaining notes are on the crystal's structure and ground state.", "The Mn ions lie on a symmetry axis and, by a rough count from the net moment, may have their d level partly filled. Uniform strains that split it led to no clearly lower state, but no run started from a Jahn–Teller distortion that alternates from ion to ion. So r²SCAN+U+rVV10 could have missed a gap that needs such a distortion, or an order of the orbitals or charges.", "The electrons with a U may settle in several states, and this is the lowest that a search found in this cell.", "The crystal comes out as a metal with its U, which suits insulators: a U favours moments, and an order of charges or orbitals that would open a gap can be missed."]}, "run_times": {"this_property": ["r²SCAN+U+rVV10 single point with electric field gradients, 2 runs (9 atoms, spin-polarised): 97 s (810 k-points) and 99 s (1,872 k-points) on 16 vCPUs (Intel Xeon).", "r²SCAN+U+rVV10 single point (9 atoms, 384 k-points, spin-polarised): 34 s on 16 vCPUs (Intel Xeon).", "Together these used 61 vCPU-minutes."]}}